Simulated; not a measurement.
{"formula": "CrGe", "space_group": "P2_13", "property": "altermagnetism and spin splitting", "method": {"name": "r²SCAN", "program": "The DFT code and BoltzTraP2 26.3.1", "known_error": "Its classing of a given order agreed with a second analysis for all 137 antiferromagnets in our tests, and r²SCAN overstated the largest splitting by 40% in the one metal that we set against photoemission (Yang et al., arXiv:2405.12575)."}, "notes": ["A mean splitting is over a k-mesh with points where symmetry allows no splitting, which in our tests made it typically 5% too low, and can hide most of a small one.", "The search can miss an order that alternates from cell to cell, which would be no altermagnet. In our tests on 166 altermagnets that such a search had put below all other sorts of order, a missed one cut that lead by over 25% in a quarter of them, and lay below the altermagnet in two.", "The remaining notes are on the crystal's structure and ground state.", "r²SCAN puts the magnetic metals Cr, Fe and Co too low in energy beside many of their compounds, so one that has been made can seem unstable, most of all where that element is among its competing phases.", "A non-collinear magnetic order, of which none was calculated, may be lower.", "r²SCAN can give a metal moments that are too large, or that the real one lacks, and can choose the wrong order.", "r²SCAN's large moments on Cr made several metals' volumes over 5% too large in our tests."], "caution": "The crystal's structure or ground state is in some doubt; see the notes after the results.", "values": {"is_altermagnet": true, "largest_spin_moment_within_a_sphere_μB": 2.66, "wave_type": "d", "mean_splitting_in_the_top_1_eV_of_filled_states_eV": 0.056, "mean_splitting_in_the_bottom_1_eV_of_empty_states_eV": 0.073, "largest_splitting_in_those_filled_states_eV": 0.4, "largest_spin_polarisation_of_a_current_percent": 19, "is_clearly_below_other_sorts_of_order": null, "best_other_order_less_best_altermagnet_meV_per_magnetic_atom": 5.0}, "structure": {"cell": {"a": 4.895}, "sites": [["Cr", "4a", 0.1128, 0.1128, 0.1128], ["Ge", "4a", 0.404, 0.404, 0.404]], "relaxed_in": "r²SCAN", "starting_structure": "a calculated one from the Materials Project"}, "ground_state": {"method": "r²SCAN", "program": "dft", "energy_above_hull_meV_per_atom": 69, "magnetic_order": "antiferromagnetic"}, "notes_on_the_results": {"notes": ["In the calculated order, spins are opposed in 2/3 of the Cr–Cr pairs at 3.00 Å. The real crystal's pattern can be another.", "It is an altermagnet, of d-wave type. No translation or inversion takes one spin's atoms to the other's, but a twofold screw rotation does. So the two spins' bands are split, with a sign that changes across two surfaces through Γ. Of the orders that were searched, the best that isn't an altermagnet lies 5 meV per Cr higher.", "The splittings leave out spin–orbit coupling, and are between each band and the same band of the other spin at its k-point. The largest splitting found in the top 1 eV of the filled states is 0.40 eV, between −0.15 and +0.25 eV from the Fermi level, at a point near k = (0.1, 0.1, 0). Bands are paired in order of energy, which understates a splitting where they cross. By BoltzTraP2, at 300 K and with one relaxation time for both spins, a current is polarised by up to 19%, one way roughly along [1 1 0] and the other way roughly along [1 −1 0]. Here k is in the reciprocal axes of the conventional cell.", "The remaining notes are on the crystal's structure and ground state.", "In its magnetic order, a distortion strains the crystal by up to 0.4% and shifts atoms by up to 0.07 Å, which is averaged out in the structure that is given."]}, "run_times": {"this_property": ["BoltzTraP2, band interpolation and Boltzmann transport for one spin (8 atoms, 5 bands, 510 irreducible k-points): 7 s on 16 vCPUs (AMD EPYC)."]}}